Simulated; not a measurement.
{"formula": "Fe2Rh", "space_group": "Cmmm", "property": "electric field gradients and quadrupole couplings", "method": {"name": "r²SCAN", "program": "dft", "known_error": "In our tests on 74 crystals, none a known magnet or with a U, 83 quadrupole couplings lay typically 10% from the measured ones, but small ones can be far off, and in four salts with nearly degenerate d orbitals Fe's Mössbauer splittings were mostly 1.6 to 3 times too large."}, "notes": ["The gradients are for atoms at rest. Vzz is the tensor's principal value of largest size. A site's number counts its element's sites in the structure's order.", "The gradients are those of the magnetic state, whose order, uneven filling of the orbitals or slight distortion can give a site a gradient or an asymmetry that the structure's symmetry forbids. Where it makes a site's atoms differ, the largest is given.", "The remaining notes are on the crystal's structure and ground state.", "r²SCAN can give a metal moments that are too large, or that the real one lacks, and can choose the wrong order."], "caution": "Some of these results are doubtful; see the notes after them.", "structure": {"cell": {"a": 4.185, "b": 12.511, "c": 2.946}, "sites": [["Fe", "2a", 0, 0, 0], ["Fe", "2c", 0.5, 0, 0.5], ["Fe", "4i", 0, 0.3388, 0], ["Rh", "4j", 0, 0.1669, 0.5]], "relaxed_in": "r²SCAN", "starting_structure": "a calculated one from the Alexandria database"}, "values": {"sites": {"Fe1": {"Vzz_1e21_V_per_m2": -1.34, "asymmetry": 0.8, "Vzz_axis": "along a"}, "Fe2": {"Vzz_1e21_V_per_m2": 1.04, "asymmetry": 0.02, "Vzz_axis": "along a"}, "Fe3": {"Vzz_1e21_V_per_m2": 0.75, "asymmetry": 0.56, "Vzz_axis": "along a"}, "Rh": {"Vzz_1e21_V_per_m2": -0.49, "asymmetry": 0.92}}}, "ground_state": {"method": "r²SCAN", "program": "dft", "energy_above_hull_meV_per_atom": 0, "magnetic_order": "ferromagnetic"}, "notes_on_the_results": {"notes": ["By Löwdin's projections, Fe1's d orbitals hold 6.56 electrons, and dxy + dx²−y² − (dxz + dyz)/2 − dz² is −0.14, with z along the axis of Vzz; Fe2's d orbitals hold 6.81 electrons, and dxy + dx²−y² − (dxz + dyz)/2 − dz² is +0.03, with z along the axis of Vzz; Fe3's d orbitals hold 6.51 electrons, and dxy + dx²−y² − (dxz + dyz)/2 − dz² is +0.08, with z along the axis of Vzz. These counts move charge from anions to cations, so they compare only between sites with like neighbours, and to about 0.03 electron. A positive imbalance makes Vzz more positive, but uneven p orbitals, which aren't counted, often outweigh it.", "At Rh, a coarser mesh of k-points may change the gradient by up to a quarter, or by 0.04 × 10²¹ V/m² where it is small.", "Where the asymmetry is near 1, Vzz's sign and axis say little.", "The remaining notes are on the crystal's structure and ground state.", "The ground state leaves out spin–orbit coupling, which is strong on Rh, and can change or remove the moments, and with them the order and any gap."]}, "run_times": {"this_property": ["r²SCAN single point with electric field gradients, 2 runs (6 atoms, spin-polarised): 39 s (2,250 k-points) and 85 s (5,100 k-points) on 16 vCPUs (AMD EPYC).", "r²SCAN single point (6 atoms, 1,056 k-points, spin-polarised): 86 s on 4 vCPUs (AMD EPYC).", "Together these used 39 vCPU-minutes."]}}